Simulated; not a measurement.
{"formula": "Ti2Ru3Sn", "space_group": "P4/mmm", "property": "Bader charges", "method": {"name": "r²SCAN, with Bader's analysis of the density", "program": "our DFT code", "known_error": "In our tests on over 100 crystals, our DFT code's and VASP's mean charges of an element differed by 0.01 e in the median, and by about 0.3 e at most, in perchlorates, where our DFT code's match a calculation with all the electrons."}, "notes": ["Sites are numbered by element in the order of the structure's list, and are given only where an element's atoms differ by 0.05 e or more.", "A Bader charge is not an oxidation state: in a salt it's usually smaller, and in an alloy it also counts how the atoms share the space.", "Our own script averages the atoms' charges, and gives any maximum of the density on a bond between two like atoms of a non-metal or metalloid to those atoms.", "Electrons between the atoms, as in an electride, count as an atom's unless the density has a maximum there.", "The values leave out spin–orbit coupling."], "structure": {"cell": {"a": 3.117, "c": 9.293}, "sites": [["Ti", "2g", 0, 0, 0.1639], ["Ru", "1c", 0.5, 0.5, 0], ["Ru", "2h", 0.5, 0.5, 0.3227], ["Sn", "1b", 0, 0, 0.5]], "relaxed_in": "r²SCAN", "starting_structure": "a calculated one from the Alexandria database"}, "values": {"mean_charges_e": {"Ti": 1.48, "Ru": -1.17, "Sn": 0.55}, "charges_of_unlike_sites_e": {"Ru1": -1.37, "Ru2": -1.07}, "mean_basin_volumes_Å3": {"Ti": 9.1, "Ru": 18.9, "Sn": 15.3}}, "ground_state": {"method": "r²SCAN", "program": "our DFT code", "energy_above_hull_meV_per_atom": 91, "magnetic_order": "none"}, "run_times": {"this_property": ["Our DFT code, r²SCAN single point with Bader charges (6 atoms, 968 k-points): 25 s on 4 vCPUs (Intel Xeon)."]}}